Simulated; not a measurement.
{"material": "amorphous Si₂N₂O", "defect": "Ag in place of Si", "method": "These results are calculated by density functional theory, in the hybrid HSE06 unless a key names another functional. The film is modelled by 6 periodic cells, with no surface, which were chosen from 32 for a low energy, a wide gap and few dangling bonds. First the learned potential PET-MAD-S 1.6 quenched 1 from the melt at about 60 K/ps, with springs to keep hot anions from pairing; learned NEP potentials quenched 5 from the melt at about 4 K/ps and a chosen density, with springs against gas molecules, and the learned PET-MAD-S 1.6 annealed those. r²SCAN then aged each by keeping whichever of over 100 local disturbances lowered it, and r²SCAN+rVV10 relaxed it to zero stress. Plain r²SCAN then relaxed its atoms once more. Each site is a random Si atom of a cell. The film only relaxes about the defect, and isn't melted or annealed with it, so an impurity that was there during growth may be bonded otherwise. Our plane-wave PAW DFT code relaxed each charge at fixed volume and spin, first in r²SCAN (500 eV) from distorted starts and from the neighbouring charges' structures, and then in HSE06 (450 eV) from the best of those, at the k-point (¼, ¼, ¼), with Γ too for the band edges. Spin–orbit coupling and zero-point motion are left out. Charged cells have Kumagai and Oba's correction, and vertical levels that of Gake et al., both in our own code, with the film's dielectric constants from perturbation theory in r²SCAN, at Γ in one to three of its cells. A carrier that is trapped away from the defect gets a point charge of its own, even in a neutral cell. Where such a neutral has one pair and no spin, the defect's point charge is shifted by the dipole of the ions' moves. With a distant carrier the correction is rough, and can be off by more than the error stated below.", "known_error": "In our tests, mostly on vacancies, H and main-group guests in oxides and nitrides, a site's thermodynamic level in HSE06 moved by 0.05 eV in VASP at the same structures (root mean square), by 0.2 in a cell four times as large, and by 0.2 with 60% more starts, which moved a mean of six sites by 0.1. Most hardly moved, and a few by 1 eV or more. Those starts moved HSE06's vertical levels by 0.4 eV, and formation energies in both HSE06 and r²SCAN by 0.2, apart from two sites in Si₃N₄. Where we compared them, HSE06's gaps of such cells lay from about 1.5 eV under measured ones (SiO₂ and AlN) to about 1 over (Nb₂O₅), so whether a level near an edge is in a real film's gap isn't settled.", "check_against_measurements": "We found no measured level of an identified defect in an amorphous nitride. In HSE06, eleven vertical levels in amorphous oxides were 0.9 eV from measured absorption, photoemission and detrapping energies (root mean square), which misses our bar of 0.6, though an absorption also has the attraction that these leave out. The error in a change was 1.2 eV, against 2.1 for predicting none. HSE06's thermodynamic levels in two silicate glasses failed against redox potentials in melts: under 80% of pairs were in order, and changes were worse than predicting none. A melt compensates each charge and these cells don't, and the errors follow the defect's charge, by about 1 eV for each unit.", "definitions": "A level is the Fermi level at which two relaxed charges are equal in energy, whatever barrier lies between them. A vertical level keeps the atoms of its first charge, and has no attraction between electron and hole. Each method's edges are its own highest filled and lowest empty levels of the same cell with nothing added. They can be tail states, and they and the film's own traps can lie on the miscoordinated atoms that a fast quench leaves. U is the level at which a charge gains an electron less that at which it loses one. It is given only at sites where every carrier is on or beside the defect, and the spin on the Ag changes in both steps with no bond between anions made or broken, so its mean needn't be the difference of the mean levels. A carrier counts as spread if under about half of it lies in a sphere of 15 atoms' volume. So small a cell can't hold a shallow, hydrogen-like state. A state with no unpaired electron is spin-restricted. Some vertical levels' final states were also tried with two unpaired electrons, of parallel or opposed spins, and the lowest that is on or beside the defect counts. Each method has its own state of each charge, which is the lowest that it found before any correction, except that one with a spread carrier has to be 0.7 eV lower to count, and one with a carrier trapped elsewhere 0.5 eV. Charges that weren't tried can be lower, as the film itself can trap further carriers. A bond is any contact within 0.45 Å of the covalent radii's sum that no third atom bridges at over 80°. But two cations, or two anions, that have two N or O neighbours in common count as bonded only if they share a filled orbital near the gap. Formation energies have the Fermi level at the method's own valence edge, and exchange atoms with fcc Ag and Si. They leave out what the glass itself gained, where undoing the defect shows a gain. If the Ag held all the change, its formal valence would be the charge plus 4.", "charges_tried": ["0", "−1", "−2"], "charges_left_out_as_too_large_for_the_cell": ["−3"], "sites": 6, "levels": [{"charges": "0/−1", "above_valence_edge_in_hse06_ev": null, "below_conduction_edge_in_hse06_ev": null, "above_valence_edge_by_site_in_hse06_ev": [null, null, 0.69, 2.63, null, 1.62], "above_valence_edge_where_all_carriers_are_on_or_beside_the_defect_in_hse06_ev": {"mean": 2.13, "standard_deviation": 0.71, "sites": 2}, "above_valence_edge_in_r2scan_ev": null, "notes_on_hse06": ["At 3 of the 6 sites there is no value, as our model of point charges can't reliably place the carriers of charge 0.", "At 1 of the 6 sites a carrier lies mainly on the film's atoms beyond the defect's first neighbours at charge 0, in a trap that the film has anyway or that the defect made.", "At 1 of the 6 sites the spin changes on the atoms beside the Ag, and hardly on the Ag itself."]}, {"charges": "−1/−2", "above_valence_edge_in_hse06_ev": {"mean": 2.67, "standard_deviation": 1.14, "sites": 6}, "below_conduction_edge_in_hse06_ev": {"mean": 2.02, "standard_deviation": 0.91, "sites": 6}, "above_valence_edge_by_site_in_hse06_ev": [3.88, 3.33, 1.01, 3.1, 3.17, 1.5], "above_valence_edge_in_r2scan_ev": {"mean": 1.97, "standard_deviation": 0.91, "sites": 6}, "notes_on_hse06": ["At 2 of the 6 sites the spin changes on the atoms beside the Ag, and hardly on the Ag itself."]}, {"charges": "0/−2", "above_valence_edge_in_hse06_ev": null, "below_conduction_edge_in_hse06_ev": null, "above_valence_edge_by_site_in_hse06_ev": [null, null, 0.85, 2.87, null, 1.56], "above_valence_edge_where_all_carriers_are_on_or_beside_the_defect_in_hse06_ev": {"mean": 2.21, "standard_deviation": 0.92, "sites": 2}, "above_valence_edge_in_r2scan_ev": null, "notes_on_hse06": ["At 3 of the 6 sites there is no value, as our model of point charges can't reliably place the carriers of charge 0.", "At 1 of the 6 sites a carrier lies mainly on the film's atoms beyond the defect's first neighbours at charge 0, in a trap that the film has anyway or that the defect made."]}], "vertical_levels": [{"from_charge": "0", "to_charge": "−1", "above_valence_edge_in_hse06_ev": {"mean": 3.45, "standard_deviation": 0.58, "sites": 2}, "below_conduction_edge_in_hse06_ev": {"mean": 1.25, "standard_deviation": 0.47, "sites": 2}, "above_valence_edge_by_site_in_hse06_ev": [null, null, null, 3.86, null, 3.04], "notes_on_hse06": ["At 4 of the 6 sites there is no value, as a carrier lay away from the defect, the orbital nearest the gap wasn't the defect's, the changed state wasn't found on it, a calculation failed, or a relaxed state is in doubt. Any mean leaves such sites out."]}, {"from_charge": "−1", "to_charge": "0", "above_valence_edge_in_hse06_ev": {"mean": 0.84, "standard_deviation": 0.59, "sites": 4}, "below_conduction_edge_in_hse06_ev": {"mean": 3.97, "standard_deviation": 0.58, "sites": 4}, "above_valence_edge_by_site_in_hse06_ev": [0.81, null, null, 1.67, 0.54, 0.34], "notes_on_hse06": ["At 2 of the 6 sites there is no value, as a carrier lay away from the defect, the orbital nearest the gap wasn't the defect's, the changed state wasn't found on it, a calculation failed, or a relaxed state is in doubt. Any mean leaves such sites out."]}, {"from_charge": "−1", "to_charge": "−2", "above_valence_edge_in_hse06_ev": {"mean": 3.08, "standard_deviation": 1.06, "sites": 3}, "below_conduction_edge_in_hse06_ev": {"mean": 1.46, "standard_deviation": 0.79, "sites": 3}, "above_valence_edge_by_site_in_hse06_ev": [null, null, 1.98, 4.11, null, 3.15], "notes_on_hse06": ["At 3 of the 6 sites there is no value, as a carrier lay away from the defect, the orbital nearest the gap wasn't the defect's, the changed state wasn't found on it, or a calculation failed. Any mean leaves such sites out."]}, {"from_charge": "−2", "to_charge": "−1", "above_valence_edge_in_hse06_ev": {"mean": 1.53, "standard_deviation": 0.39, "sites": 3}, "below_conduction_edge_in_hse06_ev": {"mean": 3.17, "standard_deviation": 0.34, "sites": 3}, "above_valence_edge_by_site_in_hse06_ev": [null, 1.36, null, 1.99, 1.26, null], "notes_on_hse06": ["At 3 of the 6 sites there is no value, as a carrier lay away from the defect, the orbital nearest the gap wasn't the defect's, the changed state wasn't found on it, or a calculation failed. Any mean leaves such sites out."]}], "states_in_hse06": [{"charge": "0", "sites_by_where_its_carriers_lie": {"some trapped elsewhere in the film": 4, "on or beside the defect": 2}, "sites_where_it_is_the_lowest_of_the_charges_tried_somewhere_in_the_gap": 3, "sites_where_the_lowest_charge_is_unknown_as_one_has_no_energy": 3, "sites_by_unpaired_electrons": {"1": 6}, "sites_by_element_with_most_spin": {"N": 6}, "sites_with_a_new_bond_between_anions": {"N–N": 5}, "the_guests_spin_and_bonds_are_of": "the 2 of these sites with no carrier elsewhere", "spin_on_the_added_Ag_where_the_state_has_unpaired_electrons": {"mean": 0.03, "standard_deviation": 0.02, "sites": 2}, "bonds_of_the_added_Ag": {"Si": {"mean_number": 1.5, "mean_length_angstrom": 2.36}, "N": {"mean_number": 1.0, "mean_length_angstrom": 2.1}, "O": {"mean_number": 0.5, "mean_length_angstrom": 2.09}}, "formation_energy_in_r2scan_ev": null}, {"charge": "−1", "sites_by_where_its_carriers_lie": {"on or beside the defect": 6}, "sites_where_it_is_the_lowest_of_the_charges_tried_somewhere_in_the_gap": 2, "sites_where_the_lowest_charge_is_unknown_as_one_has_no_energy": 3, "sites_by_unpaired_electrons": {"0": 4, "2": 2}, "sites_by_element_with_most_spin": {"N": 2}, "sites_with_a_new_bond_between_anions": {"N–N": 4}, "spin_on_the_added_Ag_where_the_state_has_unpaired_electrons": {"mean": 0.33, "standard_deviation": 0.25, "sites": 2}, "bonds_of_the_added_Ag": {"N": {"mean_number": 2.2, "mean_length_angstrom": 2.21}, "O": {"mean_number": 1.2, "mean_length_angstrom": 2.36}, "Si": {"mean_number": 0.5, "mean_length_angstrom": 2.48}}, "formation_energy_in_r2scan_ev": {"mean": 9.38, "standard_deviation": 0.99, "sites": 6}}, {"charge": "−2", "sites_by_where_its_carriers_lie": {"on or beside the defect": 6}, "sites_where_it_is_the_lowest_of_the_charges_tried_somewhere_in_the_gap": 3, "sites_where_the_lowest_charge_is_unknown_as_one_has_no_energy": 3, "sites_by_unpaired_electrons": {"1": 6}, "sites_by_element_with_most_spin": {"N": 3, "Ag": 3}, "sites_with_a_new_bond_between_anions": {"N–N": 1}, "spin_on_the_added_Ag_where_the_state_has_unpaired_electrons": {"mean": 0.25, "standard_deviation": 0.18, "sites": 6}, "bonds_of_the_added_Ag": {"N": {"mean_number": 2.3, "mean_length_angstrom": 2.1}, "O": {"mean_number": 0.7, "mean_length_angstrom": 2.21}, "Si": {"mean_number": 0.3, "mean_length_angstrom": 2.33}}, "formation_energy_in_r2scan_ev": {"mean": 11.35, "standard_deviation": 0.46, "sites": 6}}], "film": {"cells": 6, "atoms_in_a_cell": {"N": 44, "O": 22, "Si": 44}, "atoms_of_all_its_cells_by_number_of_bonds_in_r2scan": {"N": {"2": 3, "3": 257, "4": 4}, "O": {"2": 128, "3": 4}, "Si": {"4": 259, "5": 5}}, "density_in_r2scan_rvv10_g_per_cm3": 2.84, "static_dielectric_constant_in_r2scan": 6.31, "electronic_dielectric_constant_in_r2scan": 3.33, "gap_in_hse06_ev": 4.68, "gap_in_r2scan_ev": 3.73, "cells_found_to_trap_one_hole_stably_with_nothing_added_in_hse06": "6 of 6", "level_of_that_hole_above_valence_edge_in_hse06_ev": {"mean": 0.44, "standard_deviation": 0.3, "sites": 6}, "cells_found_to_trap_one_electron_stably_with_nothing_added_in_hse06": "6 of 6", "level_of_that_electron_above_valence_edge_in_hse06_ev": {"mean": 3.75, "standard_deviation": 0.5, "sites": 6}}, "run_times": ["a batch of r²SCAN relaxations in our DFT code, 108 runs (110 atoms): 11 to 886 s each on 16 vCPUs (AMD EPYC, Intel Xeon).", "a batch of r²SCAN single points in our DFT code, 6 runs (110 atoms): 8 to 13 s each on 16 vCPUs (AMD EPYC).", "a batch of HSE06 relaxations in our DFT code, 32 runs (110 atoms): 57 to 2,557 s each on 16 vCPUs (AMD EPYC).", "a batch of HSE06 single points in our DFT code, 12 runs (110 atoms): 23 to 806 s each on 16 vCPUs (AMD EPYC).", "a further r²SCAN relaxation in our DFT code, 7 runs (110 atoms): 31 to 64 s each on 8 vCPUs (Intel Xeon).", "a further HSE06 relaxation in our DFT code, 5 runs: 119 to 204 s each on 8 vCPUs (Intel Xeon).", "a further r²SCAN relaxation in our DFT code, 2 runs (110 atoms): 469 to 660 s each on 5 vCPUs (Intel Xeon).", "a further r²SCAN relaxation in our DFT code (110 atoms): 433 s on 6 vCPUs (Intel Xeon).", "a further r²SCAN relaxation in our DFT code, 4 runs (110 atoms): 270 to 344 s each on 4 vCPUs (Intel Xeon).", "a further HSE06 relaxation in our DFT code (110 atoms): 205 s on 16 vCPUs (Intel Xeon).", "a further HSE06 single point in our DFT code, 3 runs (110 atoms): 134 to 601 s each on 8 vCPUs (Intel Xeon)."]}